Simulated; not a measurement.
{"formula": "C9H10ClCuNO3P", "space_group": "P-1", "property": "band gap", "method": {"name": "HSE06, without phonons or spin–orbit coupling, but for the values that name the coupling", "program": "dft", "known_error": ""}, "notes": ["Coordinates of k are in the reciprocal axes of the conventional cell."], "structure": {"cell": {"a": 7.13, "b": 7.289, "c": 11.796, "alpha": 78.41, "beta": 86.89, "gamma": 68.19}, "sites": [["N", "2i", 0.0793, 0.2399, 0.4955], ["H", "2i", 0.1144, 0.4821, 0.7389], ["H", "2i", 0.1215, 0.6969, 0.3003], ["H", "2i", 0.1225, 0.8901, 0.8833], ["H", "2i", 0.1351, 0.2511, 0.049], ["H", "2i", 0.2182, 0.4448, 0.2754], ["H", "2i", 0.2345, 0.6618, 0.705], ["H", "2i", 0.2831, -0.0152, 0.3287], ["H", "2i", 0.3147, 0.448, 0.6381], ["H", "2i", 0.3582, 0.5213, 0.3645], ["H", "2i", 0.3446, 0.3519, 0.903], ["Cu", "2i", 0.3102, 0.0645, 0.59], ["C", "2i", 0.0398, 0.6711, 0.5775], ["C", "2i", 0.1842, 0.5591, 0.6705], ["C", "2i", 0.2578, 0.5692, 0.2895], ["C", "2i", 0.2625, 0.704, 0.0925], ["C", "2i", 0.282, 0.8634, 0.8901], ["C", "2i", 0.292, 0.216, 0.0712], ["C", "2i", 0.3595, 0.112, 0.1829], ["C", "2i", 0.3821, 0.7654, 0.9957], ["C", "2i", 0.4129, 0.2731, 0.9872], ["P", "2i", 0.3902, 0.9549, 0.7696], ["O", "2i", 0.0871, 0.7223, 0.0841], ["O", "2i", 0.2213, 0.0667, 0.2531], ["O", "2i", 0.3689, 0.6267, 0.1926], ["Cl", "2i", 0.4283, 0.8028, 0.4796]], "relaxed_in": "r²SCAN+rVV10", "starting_structure": "a measured one from the Crystallography Open Database"}, "values": {"band_gap_eV": 3.43, "gap_type": "direct", "valence_top_at": "zone-boundary point k = (0, 0.5, 0.5)", "conduction_bottom_at": "zone-boundary point k = (0, 0.5, 0.5)", "least_direct_gap_eV": 3.43, "band_gap_with_spin_orbit_eV": 3.41}, "ground_state": {"method": "r²SCAN+rVV10", "program": "dft", "energy_above_hull_meV_per_atom": 311, "band_gap_eV": 2.48, "magnetic_order": "none"}, "notes_on_the_results": {"notes": ["The gap with spin–orbit coupling is HSE06's, less the 0.02 eV that the coupling takes from the gap in r²SCAN on this structure.", "The remaining notes are on the crystal's structure and ground state.", "Its volume ends 6% smaller than in the measured structure from which it began. The calculation leaves out thermal and zero-point expansion."]}, "run_times": {"this_property": ["HSE06 single point with band energies (52 atoms, 18 k-points, bands at 6 k-points): 33 s on 32 vCPUs (Intel Xeon).", "r²SCAN single point, 2 runs (52 atoms): 9 s (18 k-points) and 16 s (80 k-points) on 16 vCPUs.", "r²SCAN single point with band energies, 2 runs (52 atoms, 18 k-points): 16 s (bands at 46 k-points) and 22 s (bands at 90 k-points) on 16 vCPUs.", "r²SCAN+SOC single point with band energies (52 atoms, 18 k-points, with a search for the band edges over many further k-points): 37 s on 16 vCPUs (AMD EPYC).", "Together these used 44 vCPU-minutes.", "Of these, the runs added for a study of the band edges with spin–orbit coupling (methods run: r²SCAN, r²SCAN+SOC) used 27 vCPU-minutes.", "A calculation may also rest on runs that weren't added for it."]}}